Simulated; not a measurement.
{"material": "amorphous SiO₂/largely crystalline HfO₂ with an oxide layer of 75% Lu and 25% Ca", "family": "dipole layers between amorphous silica and largely crystalline hafnia", "design": {"dopant": "Ca", "codopant": "Lu", "share": 75}, "added_cations_1e14_per_cm2": {"Ca": 1.81, "Lu": 5.44}, "method": "Learned potentials made this structure. NEP89 quenched the two films, and PET-MAD relaxed them, and then, with every mass set to 25 u, melted the middle of the stack at 5000 K, held it at 3200 K for 4.5 ps, cooled it to 1400 K in 9 ps and then to 100 K, and relaxed it. r²SCAN at 500 eV (PAW, Γ point, dipole correction) then relaxed it for up to 12 steps, towards 0.12 eV/Å. Atoms tagged 0 stayed where the potentials put them, and those tagged 2 moved as one body. The undoped stacks' and crystalline oxides' values were calculated beforehand in the DFT code, with the same PAW files. A threshold shift is the vacuum step of a blank, which is the same stack with a layer of HfO₂, less this stack's.", "check_against_measurements": "This method missed its check: for six elements, differences between mean shifts were 0.32 V off, where 0.25 was allowed and predicting no change gives 0.44. That supports a large change's direction, and not its size. The other quantities are unchecked. No measured shift was compared for Ca. No measured shift was compared for Lu.", "limits": "There is no silicon channel, gate metal or fixed charge, and the layer was put at the interface by hand. The potentials have no explicit long-range electrostatics. PET-MAD's energies favour large dipoles more than r²SCAN's do, so it probably exaggerates differences between layers. The slab's free faces can set its gap. The melt's height is fixed by an assumed volume for each oxide, which the added thickness mostly repeats.", "note": "This is one small glass. Its step scatters from glass to glass by 0.6 to 1.2 V, depending on the layer, so only the mean of many is a prediction. A state's shares are as the DFT code divides it among the atoms, and another division would give other shares.", "zero_of_the_shifts": "The blank only adds HfO₂ to HfO₂, which should shift nothing, yet its vacuum step lies 0.26 ± 0.05 V from that of the stack with no layer, for an unknown cause. So the zero of these shifts is unsure by about that much, and those from the blank were mostly more negative than the measured ones.", "threshold_shift_of_all_cells_V": {"mean": -0.442, "standard_error": 0.078, "cells": 128, "mean_from_the_stack_with_no_layer": -0.178}, "r2SCAN": {"vacuum_step_hafnia_less_silica_eV": -0.677, "slab_gap_eV": 3.859, "highest_filled_state_shares": {"Si": 0.0, "O": 0.94, "Hf": 0.04, "Lu": 0.01, "Ca": 0.0}, "lowest_empty_state_shares": {"Si": 0.19, "O": 0.63, "Hf": 0.04, "Lu": 0.14, "Ca": 0.01}, "threshold_shift_V": -1.164, "largest_force_left_eV_per_angstrom": 0.083, "dopants": {"Ca": {"effective_coordination_number": 5.2, "oxygen_bond_angstrom": 2.413, "share_of_its_oxygens_on_Si": 0.17, "share_of_its_oxygens_on_Hf": 0.83}, "Lu": {"effective_coordination_number": 5.04, "oxygen_bond_angstrom": 2.219, "share_of_its_oxygens_on_Si": 0.42, "share_of_its_oxygens_on_Hf": 0.75}}, "Si_O_Si_bridges": 42, "oxygens_on_one_Si": 12, "O_O_bonds": 0}, "structure_from_the_learned_potentials": {"cell_angstrom": [10.5, 10.5, 29.0], "elements": "Si O O O O Si Si O O O Si O Si O O Si Si O Si Si O O O O O O O Si O O Si O O O O O O O Si O Si Si O O Si O Si O O O O Si O O O O Si O O O Si O O Si O O Si O O Si Si Si O O O O Hf O O Hf Hf O O O O O Hf O O O O O Hf O O O Hf O O O O O O Hf O O Hf Hf Hf O O O O O Hf O O Hf Hf Hf O O Hf O O Hf O O O O Hf Hf O O Hf O Hf O Hf Hf O Hf Hf O Lu Lu O O Lu O O Lu Lu O Ca O Ca Lu O O O O O", "tags": "1111101001001000110101010100110100111100100110101001001000011110010110111121112112111211121211222122111121221212211111122222212121221122221222221111111111111111111", "positions_angstrom": [[5.318, 0.262, 16.363], [4.609, 7.904, 12.05], [2.996, 6.074, 12.72], [7.644, 9.575, 12.103], [7.281, 3.867, 10.42], [1.683, 9.349, 5.9], [9.197, 6.865, 9.55], [3.358, 4.165, 8.495], [4.925, 0.256, 5.657], [8.709, 8.23, 10.251], [9.61, 0.079, 6.084], [5.833, 0.377, 8.124], [10.334, 0.062, 14.678], [0.012, 7.313, 8.776], [5.95, 8.423, 5.328], [5.747, 9.278, 8.394], [8.381, 2.709, 9.967], [9.871, 3.35, 10.068], [7.364, 8.308, 6.172], [3.38, 1.635, 11.455], [2.105, 6.207, 7.743], [0.343, 4.321, 12.386], [8.967, 1.576, 5.906], [8.4, 1.417, 11.02], [4.511, 8.769, 7.448], [5.14, 9.079, 9.898], [7.072, 8.589, 7.755], [4.584, 9.181, 5.854], [10.259, 9.964, 11.633], [9.225, 0.702, 13.572], [1.116, 0.447, 8.205], [1.832, 1.116, 11.714], [8.209, 4.13, 6.596], [3.106, 8.949, 5.176], [0.568, 6.474, 14.2], [5.256, 5.147, 11.734], [3.541, 2.862, 12.435], [4.326, 0.276, 11.73], [8.014, 2.541, 6.828], [8.266, 6.064, 8.496], [7.956, 7.962, 11.667], [0.682, 6.831, 7.371], [0.907, 7.991, 6.293], [8.579, 7.49, 13.059], [4.166, 9.243, 11.212], [1.533, 2.036, 8.19], [8.857, 0.226, 12.034], [8.243, 2.182, 8.4], [1.467, 4.947, 10.023], [2.145, 10.183, 7.211], [6.48, 2.259, 6.42], [1.286, 10.206, 11.178], [10.131, 0.107, 7.641], [10.202, 5.732, 6.715], [6.633, 0.238, 15.421], [7.892, 6.78, 6.003], [8.597, 5.654, 6.946], [3.987, 2.076, 7.23], [8.492, 9.428, 5.764], [9.626, 5.869, 10.762], [0.116, 4.574, 10.817], [3.622, 6.377, 10.06], [7.053, 6.682, 11.127], [5.31, 1.259, 6.861], [0.48, 10.253, 5.206], [3.547, 1.953, 9.864], [3.064, 2.584, 8.428], [1.28, 10.222, 9.593], [2.457, 9.041, 11.48], [2.675, 5.5, 9.063], [4.163, 6.338, 11.623], [6.88, 5.063, 11.53], [9.698, 3.896, 14.937], [7.45, 2.451, 19.562], [1.948, 9.266, 22.01], [8.394, 6.479, 15.356], [7.448, 9.287, 18.317], [8.364, 5.648, 18.057], [8.946, 9.266, 22.008], [0.499, 3.522, 16.44], [1.791, 5.499, 18.788], [3.698, 8.94, 23.822], [3.985, 8.105, 18.887], [1.368, 7.486, 18.8], [1.899, 3.378, 18.136], [1.944, 1.293, 21.808], [8.843, 3.919, 19.214], [10.346, 5.295, 20.004], [3.144, 5.678, 17.292], [5.447, 4.014, 22.008], [4.254, 2.542, 18.954], [8.948, 4.018, 22.012], [5.155, 6.708, 19.743], [3.624, 0.085, 20.208], [3.697, 1.247, 23.763], [0.196, 6.499, 23.773], [3.699, 10.379, 22.292], [3.585, 5.42, 20.119], [7.198, 6.498, 23.768], [1.948, 4.018, 22.007], [0.398, 10.358, 20.162], [5.823, 0.286, 17.953], [2.005, 10.491, 18.069], [5.661, 1.421, 19.679], [0.2, 3.688, 23.822], [7.268, 10.46, 20.179], [5.447, 7.793, 23.398], [0.196, 10.381, 22.293], [9.341, 5.509, 13.834], [7.196, 3.688, 23.824], [0.497, 5.344, 17.203], [0.196, 8.941, 23.822], [8.945, 1.294, 21.812], [2.315, 3.613, 15.401], [2.192, 9.149, 19.493], [6.916, 7.838, 19.738], [6.905, 8.187, 16.788], [9.151, 0.932, 19.658], [8.677, 6.796, 19.722], [8.946, 7.794, 23.399], [8.948, 6.545, 21.814], [3.699, 6.498, 23.77], [5.447, 2.542, 23.398], [5.445, 1.293, 21.812], [0.197, 1.248, 23.765], [4.132, 7.369, 16.738], [7.195, 8.939, 23.823], [9.516, 9.337, 15.391], [5.445, 6.541, 21.815], [5.536, 6.081, 17.963], [8.947, 2.542, 23.398], [1.946, 7.795, 23.402], [4.412, 9.426, 16.146], [10.333, 2.52, 19.768], [0.198, 5.133, 22.299], [5.448, 9.264, 22.006], [3.698, 5.131, 22.297], [7.198, 1.246, 23.769], [6.873, 5.711, 16.523], [7.198, 5.13, 22.296], [1.946, 6.545, 21.817], [1.947, 2.542, 23.394], [7.198, 10.38, 22.295], [3.697, 3.688, 23.822], [3.984, 3.558, 16.97], [2.238, 4.169, 13.396], [4.158, 1.411, 16.16], [9.204, 8.301, 18.56], [2.441, 10.45, 16.007], [0.402, 1.21, 15.685], [7.321, 5.222, 20.247], [7.619, 8.626, 14.861], [2.048, 1.785, 19.569], [1.228, 9.888, 14.102], [7.936, 2.194, 15.933], [9.257, 3.102, 17.466], [10.427, 7.423, 16.666], [1.986, 7.828, 13.768], [6.245, 3.835, 16.365], [8.632, 0.356, 17.869], [2.363, 8.075, 15.825], [7.733, 4.747, 12.837], [5.332, 6.59, 15.403]]}, "structure_after_r2SCAN": {"cell_angstrom": [10.5, 10.5, 29.0], "elements": "Si O O O O Si Si O O O Si O Si O O Si Si O Si Si O O O O O O O Si O O Si O O O O O O O Si O Si Si O O Si O Si O O O O Si O O O O Si O O O Si O O Si O O Si O O Si Si Si O O O O Hf O O Hf Hf O O O O O Hf O O O O O Hf O O O Hf O O O O O O Hf O O Hf Hf Hf O O O O O Hf O O Hf Hf Hf O O Hf O O Hf O O O O Hf Hf O O Hf O Hf O Hf Hf O Hf Hf O Lu Lu O O Lu O O Lu Lu O Ca O Ca Lu O O O O O", "tags": "1111101001001000110101010100110100111100100110101001001000011110010110111121112112111211121211222122111121221212211111122222212121221122221222221111111111111111111", "positions_angstrom": [[5.355, 0.003, 16.197], [4.623, 7.839, 12.039], [3.005, 5.972, 12.655], [7.652, 9.504, 12.084], [7.287, 3.817, 10.388], [1.683, 9.349, 5.9], [9.21, 6.834, 9.551], [3.358, 4.165, 8.495], [4.925, 0.256, 5.657], [8.697, 8.189, 10.234], [9.61, 0.079, 6.084], [5.833, 0.377, 8.124], [10.366, -0.103, 14.59], [0.012, 7.313, 8.776], [5.95, 8.423, 5.328], [5.747, 9.278, 8.394], [8.389, 2.664, 9.966], [9.881, 3.301, 10.034], [7.364, 8.308, 6.172], [3.417, 1.564, 11.425], [2.105, 6.207, 7.743], [0.379, 4.217, 12.328], [8.967, 1.576, 5.906], [8.406, 1.361, 11.002], [4.511, 8.769, 7.448], [5.17, 9.022, 9.891], [7.072, 8.589, 7.755], [4.584, 9.181, 5.854], [10.265, 9.908, 11.579], [9.249, 0.612, 13.54], [1.116, 0.447, 8.205], [1.872, 1.054, 11.72], [8.209, 4.13, 6.596], [3.106, 8.949, 5.176], [0.587, 6.324, 14.137], [5.259, 5.077, 11.677], [3.618, 2.791, 12.392], [4.354, 0.206, 11.696], [8.014, 2.541, 6.828], [8.266, 6.064, 8.496], [7.958, 7.898, 11.647], [0.682, 6.831, 7.371], [0.907, 7.991, 6.293], [8.624, 7.392, 13.001], [4.178, 9.173, 11.19], [1.533, 2.036, 8.19], [8.862, 0.154, 12.002], [8.243, 2.182, 8.4], [1.474, 4.926, 10.002], [2.145, 10.183, 7.211], [6.48, 2.259, 6.42], [1.305, 10.155, 11.17], [10.131, 0.107, 7.641], [10.202, 5.732, 6.715], [6.675, -0.008, 15.262], [7.892, 6.78, 6.003], [8.597, 5.654, 6.946], [3.987, 2.076, 7.23], [8.492, 9.428, 5.764], [9.647, 5.821, 10.744], [0.129, 4.519, 10.78], [3.637, 6.372, 10.038], [7.054, 6.621, 11.107], [5.31, 1.259, 6.861], [0.48, 10.253, 5.206], [3.554, 1.911, 9.838], [3.064, 2.584, 8.428], [1.299, 10.221, 9.584], [2.479, 8.974, 11.412], [2.675, 5.5, 9.063], [4.185, 6.279, 11.594], [6.881, 5.002, 11.498], [9.752, 3.706, 14.819], [7.472, 2.117, 19.396], [1.985, 8.925, 21.837], [8.429, 6.295, 15.286], [7.434, 8.961, 18.199], [8.374, 5.292, 17.901], [8.983, 8.925, 21.835], [0.532, 3.272, 16.333], [1.83, 5.23, 18.649], [3.735, 8.599, 23.65], [4.049, 7.819, 18.73], [1.403, 7.226, 18.66], [1.945, 3.134, 18.014], [1.98, 0.952, 21.635], [8.86, 3.58, 19.073], [10.392, 4.979, 19.84], [3.171, 5.459, 17.149], [5.484, 3.673, 21.836], [4.291, 2.243, 18.8], [8.985, 3.677, 21.839], [5.193, 6.396, 19.583], [3.689, -0.226, 20.04], [3.734, 0.906, 23.59], [0.233, 6.158, 23.6], [3.736, 10.038, 22.119], [3.627, 5.114, 19.946], [7.234, 6.157, 23.595], [1.985, 3.677, 21.834], [0.426, 10.005, 19.986], [5.848, -0.01, 17.782], [2.068, 10.247, 17.929], [5.677, 1.099, 19.519], [0.237, 3.347, 23.649], [7.291, 10.133, 20.011], [5.484, 7.452, 23.226], [0.233, 10.04, 22.12], [9.38, 5.34, 13.78], [7.233, 3.347, 23.651], [0.527, 5.095, 17.073], [0.233, 8.6, 23.649], [8.982, 0.953, 21.639], [2.362, 3.374, 15.305], [2.231, 8.879, 19.34], [6.958, 7.506, 19.6], [6.763, 7.923, 16.659], [9.192, 0.591, 19.491], [8.719, 6.456, 19.536], [8.983, 7.453, 23.226], [8.985, 6.204, 21.641], [3.735, 6.157, 23.598], [5.483, 2.201, 23.225], [5.482, 0.952, 21.639], [0.234, 0.907, 23.592], [4.227, 7.127, 16.596], [7.232, 8.598, 23.65], [9.568, 9.157, 15.271], [5.482, 6.2, 21.642], [5.569, 5.762, 17.801], [8.984, 2.202, 23.225], [1.983, 7.454, 23.229], [4.444, 9.184, 15.925], [10.372, 2.18, 19.596], [0.234, 4.792, 22.126], [5.485, 8.923, 21.833], [3.735, 4.79, 22.124], [7.235, 0.906, 23.596], [6.898, 5.409, 16.365], [7.235, 4.789, 22.124], [1.983, 6.204, 21.644], [1.984, 2.202, 23.221], [7.235, 10.04, 22.122], [3.734, 3.348, 23.649], [4.034, 3.318, 16.846], [2.272, 4.048, 13.354], [4.208, 1.169, 16.012], [9.183, 7.952, 18.333], [2.485, 10.232, 15.879], [0.465, 1.018, 15.603], [7.36, 4.89, 20.082], [7.658, 8.428, 14.794], [2.091, 1.5, 19.412], [1.245, 9.746, 13.954], [7.97, 1.907, 15.798], [9.302, 2.79, 17.319], [10.553, 7.203, 16.535], [1.982, 7.685, 13.678], [6.293, 3.532, 16.216], [8.642, 0.019, 17.714], [2.389, 7.892, 15.719], [7.729, 4.658, 12.798], [5.331, 6.241, 15.241]]}, "run_times": ["melt and quench of 2 cells with the learned potential PET-MAD, 64 runs (163 atoms): 2,431 to 6,362 s each on 4 vCPUs (AMD EPYC, Intel Xeon).", "r²SCAN relaxation, 128 runs (163 atoms): 152 to 1,458 s each on 16 vCPUs (AMD EPYC, Intel Xeon).", "HSE06 single point, 4 runs (163 atoms): 861 to 1,273 s each on 16 vCPUs (AMD EPYC, Intel Xeon)."]}